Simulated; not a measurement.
{"material": "amorphous SiO₂/largely crystalline HfO₂ with an oxide layer of 75% Dy and 25% Sm", "family": "dipole layers between amorphous silica and largely crystalline hafnia", "design": {"dopant": "Dy", "codopant": "Sm", "share": 25}, "added_cations_1e14_per_cm2": {"Dy": 5.44, "Sm": 1.81}, "method": "Learned potentials made this structure. NEP89 quenched the two films, and PET-MAD relaxed them, and then, with every mass set to 25 u, melted the middle of the stack at 5000 K, held it at 3200 K for 4.5 ps, cooled it to 1400 K in 9 ps and then to 100 K, and relaxed it. r²SCAN in our DFT code at 500 eV (PAW, Γ point, dipole correction) then relaxed it for up to 12 steps, towards 0.12 eV/Å. Atoms tagged 0 stayed where the potentials put them, and those tagged 2 moved as one body. The undoped stacks' and crystalline oxides' values were calculated beforehand in our DFT code, with the same PAW files. A threshold shift is the vacuum step of a blank, which is the same stack with a layer of HfO₂, less this stack's. The learned potential is poor for open 4f shells, so it melted Y in place of Dy, and only the DFT relaxation tells the two apart. There Dy is trivalent, with its 4f electrons held in the core, so their levels are left out of the gap. The learned potential is poor for open 4f shells, so it melted Y in place of Sm, and only the DFT relaxation tells the two apart. There Sm is trivalent, with its 4f electrons held in the core, so their levels are left out of the gap.", "check_against_measurements": "This method missed its check: for six elements, differences between mean shifts were 0.32 V off, where 0.25 was allowed and predicting no change gives 0.44. That supports a large change's direction, and not its size. The other quantities are unchecked. Measured with Dy alone, in other stacks: about −0.25 V from a 1 nm cap, of which an unknown share reached the interface (Van Elshocht et al., Journal of Vacuum Science and Technology B 27, 209, 2009). No measured shift was compared for Sm.", "limits": "There is no silicon channel, gate metal or fixed charge, and the layer was put at the interface by hand. The potentials have no explicit long-range electrostatics. PET-MAD's energies favour large dipoles more than r²SCAN's do, so it probably exaggerates differences between layers. The slab's free faces can set its gap. The melt's height is fixed by an assumed volume for each oxide, which the added thickness mostly repeats.", "note": "This is one small glass. Its step scatters from glass to glass by 0.6 to 1.2 V, depending on the layer, so only the mean of many is a prediction. A state's shares are as our DFT code divides it among the atoms, and another division would give other shares.", "caution": "Some of these results are doubtful; see the notes after them.", "zero_of_the_shifts": "The blank only adds HfO₂ to HfO₂, which should shift nothing, yet its vacuum step lies 0.26 ± 0.05 V from that of the stack with no layer, for an unknown cause. So the zero of these shifts is unsure by about that much, and those from the blank were mostly more negative than the measured ones.", "threshold_shift_of_all_cells_V": {"mean": -0.396, "standard_error": 0.062, "cells": 128, "mean_from_the_stack_with_no_layer": -0.131}, "r2SCAN": {"vacuum_step_hafnia_less_silica_eV": -0.117, "slab_gap_eV": 3.898, "highest_filled_state_shares": {"Si": 0.0, "O": 0.95, "Hf": 0.05, "Dy": 0.0, "Sm": 0.0}, "lowest_empty_state_shares": {"Si": 0.09, "O": 0.64, "Hf": 0.07, "Dy": 0.07, "Sm": 0.13}, "threshold_shift_V": -1.276, "largest_force_left_eV_per_angstrom": 0.475, "dopants": {"Dy": {"effective_coordination_number": 5.0, "oxygen_bond_angstrom": 2.243, "share_of_its_oxygens_on_Si": 0.27, "share_of_its_oxygens_on_Hf": 0.65}, "Sm": {"effective_coordination_number": 5.62, "oxygen_bond_angstrom": 2.304, "share_of_its_oxygens_on_Si": 0.2, "share_of_its_oxygens_on_Hf": 0.6}}, "Si_O_Si_bridges": 45, "oxygens_on_one_Si": 6, "O_O_bonds": 0}, "structure_from_the_learned_potentials": {"cell_angstrom": [10.5, 10.5, 29.0], "elements": "Si O O O O O O O O O Si Si O Si O O O O O Si O O Si Si Si O O Si O O O O O Si Si Si Si O O O Si O Si O O Si O Si O O O O O O O Si Si O O Si O Si Si O O Si O O O O O Si Hf Hf O Hf Hf O O O Hf O Hf O O O O O O O O O O O Hf Hf O O O O O O O O O O O Hf O O O Hf O Hf Hf O Hf O O Hf O Hf Hf O O Hf O O Hf O O Hf Hf O Hf O O O Hf O Hf O O Hf O O O Dy Dy Dy Dy Sm O O O O O O O O Sm Dy Dy O", "tags": "01001000000011111010000110011010001111010101011010101011001001100001111011121212221222222221112211222112122112121211121212221112211121211112122111111111111111111111", "positions_angstrom": [[1.001, 0.464, 6.15], [0.762, 9.24, 9.852], [0.733, 9.462, 5.523], [10.414, 1.648, 5.809], [2.782, 8.595, 11.5], [9.079, 9.995, 8.487], [3.467, 5.588, 7.362], [7.79, 6.24, 5.162], [2.524, 7.428, 5.537], [0.857, 7.606, 7.475], [3.625, 1.691, 6.614], [9.263, 5.832, 5.745], [3.728, 2.202, 13.928], [4.152, 9.431, 11.594], [5.906, 0.856, 14.51], [7.011, 4.172, 11.91], [7.173, 6.668, 11.608], [1.061, 4.887, 7.712], [1.059, 10.402, 12.198], [0.24, 6.236, 8.105], [2.949, 3.075, 7.1], [9.174, 3.035, 7.842], [0.988, 7.881, 5.872], [7.856, 5.274, 11.117], [3.554, 2.994, 10.525], [4.939, 6.402, 5.214], [7.831, 2.153, 5.784], [0.987, 1.407, 11.41], [0.266, 6.249, 9.753], [4.55, 7.909, 7.294], [4.781, 2.198, 9.758], [6.599, 3.22, 7.842], [0.977, 0.293, 7.756], [2.572, 4.368, 7.975], [7.288, 2.558, 11.744], [0.058, 10.45, 9.029], [0.299, 6.159, 11.393], [7.413, 9.019, 10.352], [10.41, 6.859, 5.152], [5.333, 8.337, 11.99], [3.802, 6.824, 6.329], [7.757, 2.412, 10.161], [9.294, 2.764, 6.218], [7.971, 4.879, 9.549], [5.089, 1.95, 5.946], [6.403, 7.863, 10.854], [2.84, 4.053, 9.507], [7.906, 3.385, 8.819], [2.472, 1.781, 10.844], [3.947, 0.714, 7.847], [4.09, 10.465, 12.829], [9.305, 6.053, 7.369], [0.014, 1.176, 10.11], [6.349, 5.993, 7.324], [1.231, 5.261, 12.333], [4.918, 1.324, 13.316], [7.565, 9.588, 8.818], [6.233, 4.165, 5.387], [0.351, 7.714, 11.911], [6.339, 5.727, 5.717], [6.504, 0.295, 8.592], [4.98, 0.73, 9.09], [1.204, 8.977, 11.38], [2.498, 0.951, 5.702], [7.126, 8.416, 7.799], [6.422, 2.822, 6.255], [9.533, 4.225, 5.492], [9.346, 5.4, 11.791], [5.622, 7.208, 9.609], [3.966, 3.853, 11.786], [4.568, 10.082, 10.185], [5.906, 7.376, 8.029], [1.77, 3.353, 19.613], [8.888, 3.314, 19.567], [8.539, 9.481, 18.177], [8.822, 7.084, 23.419], [5.31, 8.18, 19.734], [1.818, 8.338, 21.835], [3.483, 0.32, 16.342], [1.821, 0.363, 22.029], [3.571, 9.75, 22.318], [5.32, 8.338, 21.837], [5.501, 3.544, 19.38], [0.074, 5.934, 23.842], [3.57, 3.127, 23.79], [8.821, 5.611, 22.033], [0.071, 8.374, 23.791], [5.319, 3.087, 21.833], [7.067, 3.126, 23.789], [7.07, 8.376, 23.794], [3.572, 0.687, 23.843], [8.44, 9.58, 14.601], [1.871, 9.489, 18.201], [0.142, 1.062, 16.118], [3.571, 4.499, 22.318], [0.071, 9.748, 22.321], [9.21, 4.642, 17.896], [0.092, 4.328, 20.269], [0.071, 3.125, 23.788], [7.07, 0.686, 23.848], [1.821, 3.088, 21.833], [7.097, 0.288, 16.657], [10.104, 8.289, 16.396], [3.572, 5.936, 23.846], [5.153, 1.538, 19.02], [8.82, 8.338, 21.837], [5.323, 0.362, 22.029], [8.194, 8.64, 16.27], [2.106, 4.047, 17.743], [5.32, 5.613, 22.03], [3.644, 4.177, 20.052], [7.07, 9.749, 22.323], [3.811, 5.736, 14.955], [1.822, 7.083, 23.417], [7.027, 0.618, 18.694], [6.994, 7.172, 19.521], [3.492, 0.202, 18.568], [8.82, 0.362, 22.034], [1.657, 6.823, 17.688], [5.321, 1.834, 23.417], [5.512, 4.749, 17.736], [8.821, 1.834, 23.418], [5.32, 7.084, 23.419], [7.069, 5.937, 23.843], [2.227, 1.453, 19.301], [1.672, 7.967, 19.418], [3.666, 9.553, 20.2], [0.071, 0.686, 23.844], [1.822, 1.835, 23.416], [0.076, 2.465, 18.634], [0.053, 9.435, 20.179], [7.442, 4.589, 16.738], [7.069, 4.5, 22.318], [5.287, 9.505, 18.048], [0.072, 4.499, 22.318], [8.7, 3.238, 15.536], [6.926, 9.695, 20.215], [1.393, 3.164, 14.811], [8.68, 8.206, 19.78], [1.824, 5.613, 22.027], [5.324, 10.064, 16.017], [3.567, 8.377, 23.788], [8.82, 3.088, 21.835], [10.232, 6.46, 17.087], [7.232, 2.83, 18.116], [0.583, 2.392, 12.572], [5.927, 8.294, 15.454], [9.946, 4.003, 13.682], [0.028, 0.298, 18.398], [2.847, 4.275, 13.578], [3.455, 5.67, 17.34], [1.841, 1.077, 14.765], [6.736, 5.023, 14.946], [10.213, 7.092, 19.196], [8.069, 6.637, 16.716], [0.004, 5.32, 15.477], [8.642, 1.286, 19.558], [3.699, 7.105, 19.202], [5.916, 1.761, 12.11], [8.398, 2.224, 12.855], [0.206, 3.33, 16.658], [8.226, 1.154, 14.839], [5.636, 6.539, 14.196], [7.132, 4.276, 20.236]]}, "structure_after_r2SCAN": {"cell_angstrom": [10.5, 10.5, 29.0], "elements": "Si O O O O O O O O O Si Si O Si O O O O O Si O O Si Si Si O O Si O O O O O Si Si Si Si O O O Si O Si O O Si O Si O O O O O O O Si Si O O Si O Si Si O O Si O O O O O Si Hf Hf O Hf Hf O O O Hf O Hf O O O O O O O O O O O Hf Hf O O O O O O O O O O O Hf O O O Hf O Hf Hf O Hf O O Hf O Hf Hf O O Hf O O Hf O O Hf Hf O Hf O O O Hf O Hf O O Hf O O O Dy Dy Dy Dy Sm O O O O O O O O Sm Dy Dy O", "tags": "01001000000011111010000110011010001111010101011010101011001001100001111011121212221222222221112211222112122112121211121212221112211121211112122111111111111111111111", "positions_angstrom": [[1.001, 0.464, 6.15], [0.776, 9.262, 9.852], [0.733, 9.462, 5.523], [10.414, 1.648, 5.809], [2.745, 8.73, 11.578], [9.079, 9.995, 8.487], [3.467, 5.588, 7.362], [7.79, 6.24, 5.162], [2.524, 7.428, 5.537], [0.857, 7.606, 7.475], [3.625, 1.691, 6.614], [9.263, 5.832, 5.745], [4.441, 2.074, 14.219], [4.187, 9.435, 11.556], [6.53, 0.271, 14.106], [7.167, 4.126, 11.928], [7.154, 6.595, 11.593], [1.061, 4.887, 7.712], [0.988, 10.555, 12.168], [0.24, 6.236, 8.105], [2.949, 3.075, 7.1], [9.174, 3.035, 7.842], [0.988, 7.881, 5.872], [7.959, 5.258, 11.086], [3.564, 2.966, 10.52], [4.939, 6.402, 5.214], [7.831, 2.153, 5.784], [0.945, 1.54, 11.28], [0.296, 6.298, 9.736], [4.55, 7.909, 7.294], [4.799, 2.201, 9.736], [6.599, 3.22, 7.842], [0.977, 0.293, 7.756], [2.572, 4.368, 7.975], [7.417, 2.486, 11.697], [0.056, 10.438, 9.01], [0.407, 6.208, 11.385], [7.435, 8.976, 10.342], [10.41, 6.859, 5.152], [5.327, 8.319, 11.929], [3.802, 6.824, 6.329], [7.82, 2.397, 10.112], [9.294, 2.764, 6.218], [7.982, 4.883, 9.522], [5.089, 1.95, 5.946], [6.412, 7.829, 10.845], [2.88, 4.058, 9.505], [7.906, 3.385, 8.819], [2.492, 1.736, 10.782], [3.947, 0.714, 7.847], [4.241, 10.489, 12.78], [9.305, 6.053, 7.369], [-0.015, 1.196, 10.004], [6.349, 5.993, 7.324], [1.376, 5.349, 12.289], [5.37, 1.14, 13.339], [7.565, 9.588, 8.818], [6.233, 4.165, 5.387], [0.36, 7.772, 11.9], [6.339, 5.727, 5.717], [6.504, 0.295, 8.592], [4.983, 0.732, 9.083], [1.16, 9.079, 11.408], [2.498, 0.951, 5.702], [7.126, 8.416, 7.799], [6.422, 2.822, 6.255], [9.533, 4.225, 5.492], [9.419, 5.482, 11.747], [5.639, 7.169, 9.6], [3.991, 3.737, 11.833], [4.562, 10.055, 10.131], [5.906, 7.376, 8.029], [2.628, 2.791, 19.228], [9.757, 2.724, 19.254], [9.441, 8.916, 17.75], [9.707, 6.536, 23.026], [6.197, 7.623, 19.364], [2.703, 7.79, 21.441], [4.367, -0.364, 16.014], [2.706, -0.184, 21.636], [4.456, 9.203, 21.925], [6.206, 7.791, 21.443], [6.381, 2.914, 19.062], [0.959, 5.386, 23.449], [4.456, 2.58, 23.396], [9.706, 5.064, 21.639], [0.956, 7.826, 23.398], [6.204, 2.54, 21.44], [7.952, 2.578, 23.395], [7.955, 7.829, 23.401], [4.457, 0.14, 23.45], [9.24, 9.083, 14.156], [2.726, 8.932, 17.848], [0.819, 0.356, 15.923], [4.456, 3.951, 21.925], [0.956, 9.201, 21.927], [10.047, 4.101, 17.578], [0.965, 3.799, 19.882], [0.957, 2.578, 23.394], [7.955, 0.139, 23.454], [2.706, 2.541, 21.44], [7.925, -0.279, 16.22], [11.045, 7.669, 15.881], [4.457, 5.389, 23.452], [6.041, 0.925, 18.652], [9.705, 7.791, 21.443], [6.208, -0.185, 21.635], [9.163, 8.101, 15.828], [2.868, 3.5, 17.35], [6.205, 5.065, 21.636], [4.52, 3.639, 19.598], [7.956, 9.201, 21.929], [4.5, 5.208, 14.872], [2.708, 6.536, 23.023], [7.911, 0.047, 18.271], [7.866, 6.595, 19.16], [4.382, -0.382, 18.168], [9.705, -0.186, 21.64], [2.553, 6.296, 17.361], [6.207, 1.286, 23.023], [6.399, 4.163, 17.411], [9.706, 1.287, 23.025], [6.206, 6.536, 23.025], [7.954, 5.39, 23.449], [3.157, 0.928, 18.834], [2.555, 7.442, 19.09], [4.537, 8.995, 19.814], [0.957, 0.139, 23.45], [2.707, 1.288, 23.023], [0.939, 1.88, 18.364], [0.929, 8.847, 19.823], [8.289, 4.094, 16.518], [7.955, 3.952, 21.925], [6.185, 8.894, 17.654], [0.957, 3.952, 21.924], [9.345, 2.701, 15.327], [7.824, 9.127, 19.811], [1.83, 2.313, 14.258], [9.531, 7.649, 19.387], [2.709, 5.066, 21.633], [6.183, 9.395, 15.62], [4.452, 7.83, 23.395], [9.705, 2.54, 21.441], [11.162, 5.912, 16.761], [8.096, 2.242, 17.814], [0.404, 2.778, 12.048], [6.756, 7.632, 15.007], [9.981, 3.966, 13.547], [0.888, -0.265, 18.09], [2.958, 4.079, 13.683], [4.318, 5.062, 17.154], [2.586, 0.341, 14.555], [7.851, 4.652, 14.596], [11.079, 6.557, 18.802], [9.009, 6.135, 16.433], [0.984, 4.741, 15.11], [9.499, 0.691, 19.196], [4.574, 6.545, 18.907], [6.049, 1.688, 11.975], [8.498, 2.046, 12.764], [0.945, 2.667, 16.281], [8.924, 0.653, 14.427], [6.305, 5.807, 13.921], [8.002, 3.726, 19.859]]}, "notes_on_the_results": {"known_limit": "Where our DFT code holds a lanthanide's 4f shell in the core, it uses pslibrary's PAW files with an added f projector. That projector was set by agreement with VASP, so a repeat in VASP isn't wholly independent. "}, "run_times": ["melt and quench of 2 cells with the learned potential PET-MAD, 64 runs (164 atoms): 2,102 to 5,793 s each on 4 vCPUs (AMD EPYC, Intel Xeon).", "r²SCAN relaxation in our DFT code, 128 runs (164 atoms): 162 to 1,256 s each on 16 vCPUs (AMD EPYC, Intel Xeon).", "HSE06 single point in our DFT code, 4 runs (164 atoms): 432 to 1,277 s each on 16 vCPUs (AMD EPYC, Intel Xeon)."]}